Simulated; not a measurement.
{"step": "Ti(CH3)2Cp2* → Ti(cyclo[CCHCHCHCH])(CH3)2(Cp)* + H*", "covered_by": "N(CH3)2*, 7 in the cell, or 3.9 a nm²", "abbreviations": {"Cp": "cyclopentadienyl, C5H5"}, "face": "C54-TiSi₂(111)", "about": "Part of a network of reactions for the thermal atomic layer deposition of TiSi2 on itself. The slab was cut from the crystal at rev-vdW-DF2's lattice (a = 4.805, b = 8.267, c = 8.541 Å), and is 6.9 Å thick, with its lowest 42% of atoms held and Si outermost. In rev-vdW-DF2 it had the lowest surface energy of 26 endings of 9 low-index faces that aren't polar, each in its smallest cell, at chemical potentials midway between those of the film's equilibria with its two neighbouring solids. In rev-vdW-DF2's tests of this slab with Cl, CO and an adatom, a finer k-mesh than the energies' moved an energy of adsorption by up to 0.01 eV (1.1%), a wider cell (where the site was the same) by 0.006 eV (0.5%), and more held layers by 0.04 eV (3.5%), where the percentages are of those energies' mean size. The film is taken to be this form of the crystal, though it may grow in another, or be amorphous.", "method": "Plane-wave PAW DFT in our DFT code. rev-vdW-DF2 made the structures and vibrations, from starts that learned potentials proposed, and r²SCAN+rVV10, optB88-vdW and RPBE are single points on those structures. optB88-vdW is close kin to rev-vdW-DF2, so their agreement shows little. RPBE has no dispersion, so it binds large fragments too weakly, to the slab and to each other. A star marks what is adsorbed. Energies are electronic, with no zero-point energy unless they say so. PET-MAD ran with D3 dispersion. The slab is Ti32Si64, with its lowest 40 atoms held, in a cell of 1.82 nm² by 27.5 Å, with a dipole correction. Its k-mesh is 2×2 shifted for structures and 2×2 shifted for energies, which are extrapolated from a Gaussian smearing of 0.2 eV. Each energy had a search for lower electronic states. rev-vdW-DF2's also tested for a magnet, and the other methods have spin only where it found one. In a bond or a structure the slab's atoms are marked (s) and the layer's (l), and z is from the slab's highest atom under the layer alone. Atoms count as bonded within 1.22 times the sum of their covalent radii plus 0.1 Å, and hollows of different stacking aren't told apart. Wavenumbers are with the slab held still, so by the reduced mass the stretch of a bond to one of its atoms is too low, by up to about half where that atom is much the lighter. The layer is held still too, so the stretch of a heavy atom's bond to one of its light atoms can be several times too low. The layer's copies are spectators, and whatever the equation names is added to them. Every structure has that same count, which stay whole on the slab but are arranged anew, and its energy is taken against the layer alone, as its own search arranged it, which needn't be the lowest way. What is added can squeeze the spectators into the rest of a small cell, which can cost more than on a wide face at this coverage. Only a metal atom that is added, bare or in a complex, may bond to spectators, and not if one of its ligands is their like. Any other bond to one counts as another species, and so as another step. Whether such a layer would form, or last at a process's temperature, isn't tested here. Each reactant and product is at its lowest found, in a cell of its own with the whole layer. But Ti(CH3)2Cp2* was sought by landing the free molecule, so a lower form may lie behind a barrier. A path may pass through such a form, and the values still count from the given one.", "the_layer_alone_in_rev-vdW-DF2": {"copies_by_their_bonds": {"N to 1 Si and 1 Ti": 5, "N to 1 Si": 2}}, "search": "The learned potential PET-MAD began 18 scans and 40 guesses with the bonds half made, tried tops in 112 further arrangements of the spectators, and refined the lowest. A further search put DFT's top on the clean face among the spectators. DFT tried only the lowest few paths, and a lower one may exist. Moves between sites, of the spectators too, are taken to be faster than the step.", "known_errors": ["Against 15 barriers of small molecules on Ru, Rh, Ir and NiAl, derived from measurements (three are those of functionals that match molecular beams, one of them RPBE), the mean absolute error was 0.41 eV (46% of the mean size) in rev-vdW-DF2, 0.50 (55%) in r²SCAN+rVV10, 0.35 (39%) in optB88-vdW and 0.16 (18%) in RPBE. On average rev-vdW-DF2 put the 7 from the gas 0.56 eV (77%) too low, the 5 splittings on the surface 0.29 eV (31%) too low and the 3 recombinations 0.28 eV (22%) too high. In rev-vdW-DF2, 29 differences between them of over 0.2 eV (0.87 on average) were 58% off, and 86% had the right sign. So rev-vdW-DF2 missed our pass mark (0.2 eV and 25%, with differences under 50% off and 85% right in sign). RPBE met it. Trends between faces are barely tested. No measured case had a halogen, a precursor or a large ligand, or was on Mo or a silicide.", "In all 26 whole reactions that were checked against tabulated enthalpies (of metal halides, carbonyls and RuO₄), all four methods put the way from the gaseous precursor to the film too far uphill, by a mean 1.6 to 1.9 eV a molecule (47% to 57% of the mean size). Their spread doesn't show this error, and how it's shared among the steps is unknown.", "That check is of clean faces. Among spectators only two values were checked, water's binding among O on Ru and CO's barrier to burning among O on Rh (with 0.44 of a layer, against the measured 0.5), and the mean absolute error was 0.18 eV (20% of the mean size) in rev-vdW-DF2, 0.33 (37%) in r²SCAN+rVV10, 0.18 (21%) in optB88-vdW and 0.27 (30%) in RPBE. These are too few for a pass.", "A lower arrangement may exist. A fragment that is no step's reactant has seldom had such a start.", "Of 161 random states and tops on covered faces, a search twice as long from another seed found one lower by over 0.1 eV for 29 (18%), by 1.12 eV at most, and only a higher one for 25. It found one for 1 of the 2 that had none.", "In 14 random cases with no spin in the narrower cells, VASP's r²SCAN+rVV10 gave the saddles' heights over their two ends within 0.008 eV of this program's on average (1.0% of their mean size), and 0.04 eV at worst."], "outcome": "On the lowest proposed path DFT found no saddle, and its start relaxed straight to the products. The top is no stationary point: DFT relaxed it with its reacting coordinates held where PET-MAD's path was highest, and with springs on any other bond within the adsorbate that was about to part.", "top_above_the_reactants_eV": {"covered": {"rev-vdW-DF2": 2.41, "r²SCAN+rVV10": 2.47, "optB88-vdW": 2.33, "RPBE": 3.83, "range": "1.50 eV, 54% of their mean size (0.14 eV without RPBE)"}, "clean": {"rev-vdW-DF2": 0.97, "r²SCAN+rVV10": 1.1, "optB88-vdW": 1.14, "RPBE": 1.58}}, "top_above_the_free_molecule_eV": {"covered": {"rev-vdW-DF2": 1.85, "r²SCAN+rVV10": 1.86, "optB88-vdW": 1.57, "RPBE": 4.16, "range": "2.59 eV, 110% of their mean size (0.29 eV without RPBE)", "signs": "agree"}, "clean": {"rev-vdW-DF2": 0.3, "r²SCAN+rVV10": 0.39, "optB88-vdW": 0.33, "RPBE": 1.95}}, "rates": {"about": "By transition-state theory, at kT/h over the highest in free energy of the top and the two sides, with no tunnelling, diffusion or count of equivalent paths. Where two fragments meet, a constant is per site, and is to be multiplied by both coverages. The adsorbate's atoms vibrate harmonically on a rigid slab, with imaginary modes and those under 50 cm⁻¹ raised to that, which understates the entropy of what is loosely bound. They leave out the layer's own vibrations and the entropy of its arrangements. The products apart have no energy here, so no rise to them is counted.", "°C": [200, 300, 400], "forward": {"rev-vdW-DF2_zero_point_change_to_the_top_eV": -0.19, "rev-vdW-DF2_prefactor_over_the_top_at_300_°C_per_s": "8.0e+11", "log10_rate_constant_per_s": {"rev-vdW-DF2": [-11.7, -7.6, -4.6], "r²SCAN+rVV10": [-12.4, -8.1, -5.1], "optB88-vdW": [-10.9, -6.9, -4.1], "RPBE": [-26.9, -20.1, -15.3], "range": [16.0, 13.2, 11.2], "range_without_RPBE": [1.5, 1.2, 1.0]}}, "from_the_gas": {"about": "Of an ideal gas that is trapped at every collision, and then either leaves or takes this step, on 15 sites a nm². It assumes a free way to where the path begins, which may be a ready hole in the layer, so the real chance may be orders of magnitude lower.", "collisions_per_site_and_s_at_10_Pa": [5600.0, 5100.0, 4700.0], "log10_chance_per_collision_if_the_way_in_is_free": {"rev-vdW-DF2": [-23.9, -20.5, -18.2], "r²SCAN+rVV10": [-24.0, -20.6, -18.2], "optB88-vdW": [-20.8, -18.0, -16.0], "RPBE": [-48.5, -40.8, -35.4], "range": [27.7, 22.8, 19.4], "range_without_RPBE": [3.2, 2.6, 2.2]}}}, "in_rev-vdW-DF2": {"apart": {"Ti(CH3)2Cp2*": "it lies clear of the slab"}, "along_the_path": {"top": {"eV_against_the_top_on_the_structures_mesh": 0.0, "parting_C26–H27_Å": 1.55, "bonded": "C to 1 Si and 1 Ti; H to 1 Si and 1 Ti"}, "after": {"eV_against_the_top_on_the_structures_mesh": -0.85, "parting_C26–H27_Å": 2.73, "bonded": "C to 1 Si; H to 1 Si and 1 Ti"}}, "at_the_top": {"bonds_to_the_slab_Å": {"C26–Si(s)": [1.95], "C26–Ti(s)": [2.59], "H27–Ti(s)": [1.84], "H27–Si(s)": [1.86]}, "own_bonds_Å": {"Ti1–C2": 2.17, "Ti1–C6": 2.18, "Ti1–C10": 2.33, "Ti1–C12": 2.39, "C10–C12": 1.42, "Ti1–C14": 2.45, "C12–C14": 1.41, "Ti1–C16": 2.44, "C14–C16": 1.42, "Ti1–C18": 2.38, "C10–C18": 1.43, "C16–C18": 1.41, "Ti1–C20": 2.35, "Ti1–C22": 2.36, "C20–C22": 1.42, "Ti1–C24": 2.48, "C22–C24": 1.41, "C24–C26": 1.45, "Ti1–C28": 2.44, "C20–C28": 1.42, "C26–C28": 1.46}, "bader_charge_e": -1.06, "bader_charges_e": {"Ti1": 1.7, "C2": -0.39, "C6": -0.36, "C10": -0.18, "C12": -0.12, "C14": -0.11, "C16": -0.11, "C18": -0.14, "C20": -0.14, "C22": -0.15, "C24": -0.13, "C26": -0.74, "C28": -0.16}, "work_function_eV": {"the_layer_alone": 3.21, "with_it": 3.51}, "wavenumbers_cm-1": "551i 47 50 62 64 75 95 142 164 168 197 215 216 240 244 260 281 298 313 318 335 396 453 473 534 536 542 595 599 601 662 684 719 786 795 800 804 813 831 834 835 838 856 880 890 896 1001 1010 1018 1026 1051 1061 1064 1098 1107 1120 1135 1153 1254 1256 1324 1364 1365 1373 1386 1394 1395 1399 1408 1410 1433 1441 2903 2910 2978 2983 3000 3012 3104 3116 3135 3139 3149 3159 3161 3164 3193", "to_the_nearest_spectators_Å": ["H13–H(l) 2.06", "H19–H(l) 2.11", "H25–H(l) 2.17"], "structure_Å": "Ti1 0.00 0.00 3.61; C2 -0.72 1.93 2.94; H3 -1.17 1.89 1.93; H4 -1.44 2.37 3.64; H5 0.16 2.59 2.88; C6 1.14 0.92 5.23; H7 1.71 1.77 4.81; H8 1.86 0.21 5.67; H9 0.50 1.30 6.04; C10 -1.88 -1.37 3.50; H11 -2.16 -1.73 2.51; C12 -2.34 -0.17 4.11; H13 -3.02 0.55 3.68; C14 -1.71 -0.05 5.36; H15 -1.80 0.79 6.05; C16 -0.88 -1.18 5.56; H17 -0.24 -1.37 6.41; C18 -1.00 -2.01 4.41; H19 -0.47 -2.94 4.26; C20 2.17 0.08 2.72; H21 2.86 0.73 3.26; C22 1.89 -1.28 3.02; H23 2.31 -1.85 3.84; C24 0.92 -1.73 2.10; H25 0.51 -2.74 2.04; C26 0.69 -0.72 1.09; H27 1.70 -1.42 0.16; C28 1.35 0.47 1.63; H29 1.26 1.47 1.22; Ti(s) 1.68 -0.24 -1.25; Si(s) -0.71 -0.88 -0.26; Si(s) 2.46 -2.63 -1.03; H(l) -3.14 1.05 1.68; H(l) -0.07 -4.67 3.11; H(l) 2.23 -4.06 2.06"}}, "notes": ["In RPBE the reactant lies above the free molecule at this structure, so barriers and rates from that state mean little there."], "notes_on_the_results": {"doubts": ["The top, with the layer, moves an atom of the slab by about 1.23 Å, so it doesn't simply lie on the face as that was cut."]}, "run_times": ["a search for a fragment's layers with the learned potential PET-MAD (222 atoms): 10,465 s on 16 vCPUs (Intel Xeon).", "anneals by molecular dynamics, and relaxations with a learned potential, and not DFT (159 atoms): 111 s on one shared H100.", "relaxations with a learned potential, and not DFT (159 atoms): 2 s on one shared H100.", "rev-vdW-DF2 relaxation of a slab in our DFT code, 5 runs (159 atoms): 265 to 1,307 s each on 16 vCPUs (AMD EPYC, Intel Xeon).", "rev-vdW-DF2 single point on a slab in our DFT code, with a search for lower electronic states, 4 runs (159 to 188 atoms): 41 to 261 s each on 16 vCPUs (AMD EPYC).", "a search for a fragment's poses with the learned potential PET-MAD (125 atoms): 930 s on 16 vCPUs (AMD EPYC).", "a search for a step's saddles with the learned potential PET-MAD, 3 runs (125 to 188 atoms): 1,343 to 7,029 s each on 16 vCPUs (AMD EPYC, Intel Xeon).", "a search for a fragment's poses among spectators with the learned potential PET-MAD (188 atoms): 947 s on 16 vCPUs (AMD EPYC).", "rev-vdW-DF2 search for a saddle and its ends in our DFT code, with the learned potential PET-MAD choosing the steps (188 atoms): 4,574 s on 16 vCPUs (Intel Xeon).", "r²SCAN+rVV10 single point on a slab in our DFT code, with a search for lower electronic states, 2 runs (159 to 188 atoms): 133 to 148 s each on 16 vCPUs (AMD EPYC).", "optB88-vdW single point on a slab in our DFT code, with a search for lower electronic states, 2 runs (159 to 188 atoms): 63 to 166 s each on 16 vCPUs (Intel Xeon).", "RPBE single point on a slab in our DFT code, with a search for lower electronic states, 2 runs (159 to 188 atoms): 40 to 76 s each on 16 vCPUs (AMD EPYC, Intel Xeon).", "rev-vdW-DF2 force constants of an adsorbate by finite differences in our DFT code, 5 runs (188 atoms): 814 to 2,741 s each on 16 vCPUs (AMD EPYC, Intel Xeon)."]}